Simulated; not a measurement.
{"material": "amorphous Ho₀.₉Si₀.₁O₁.₅₅ on GaN", "family": "amorphous insulators on GaN and silicon carbide", "design": {"channel": "GaN", "host": "Ho", "guest": "Si", "share": 0.1, "nitrogen": 0}, "what": "one periodic stack of amorphous Ho₀.₉Si₀.₁O₁.₅₅ and GaN(0001), with two interfaces", "formula": "Ga120Ho36H18N120O71Si4", "method": "Quenched from the melt with the learned potential PET-MAD, and partly relaxed in r²SCAN (our DFT code) with the channel's inner planes held. The barriers use this stack's line-up, HSE06 edges for the channel, and dielectric-dependent PBE0 edges for the vibrating glass. The channel is two mirrored halves, whose backs are capped with hydrogen and face each other across a gap.", "check_against_measurements": {"summary": "Barriers for holes were compared with 18 photoemission values from three groups, mostly of simple oxides on GaN. A change of insulator within one group's values was 0.63 eV off, against 1.03 eV for predicting no change, but among the metal oxides alone it was hardly better than predicting no change. Barriers for electrons failed the same check (1.6 eV off, no better than no change), and oxynitrides, the interface's own dipole and the other properties are unchecked.", "properties": {"barrier for holes": {"bar": "missed, with an error in a change of 0.63 eV, where 0.5 was allowed and predicting no change gives 1.03", "least_change_taken_as_resolved": "0.65 eV"}}, "failed": {"barrier for electrons": "an error in a change of 1.63 eV, against a bar of 0.50 and 1.60 for predicting no change"}}, "known_limit": "Against 12 measured cases on GaN and SiC, ten of this method's conduction edges were within about 0.8 eV, as often high as low. MgO's was about 3 eV too low, and that of an oxide of Al and Ti 1.5 eV too high. So a change in the barrier for electrons between insulators was no better than predicting none. Where our DFT code holds a lanthanide's 4f shell in the core, it uses pslibrary's PAW files with an added f projector. That projector was set by agreement with VASP, so a repeat in VASP isn't wholly independent.", "caveats": ["The learned potential treated Ho as Y. DFT has Ho with its 4f shell in the core, so the edges leave out any 4f levels.", "By our own rule, a cell is partly crystallised if its cations' strongest Bragg peak is over half a perfect crystal's. Glassy ones have 0.15 to 0.4 of it, and some lie between.", "The hybrid's gaps of these glasses can miss those of real films by about 2 eV either way. Silica's is 9.9 eV against a measured 8.9 (Afanas'ev and Stesmans, 2000), and MgO's barriers on GaN are 2.3 eV for holes and 0.1 for electrons, against a measured 1.2 and 2.8 (Supardan and colleagues, 2019)."], "quench_ps": 13.8, "partly_crystallised": false, "strongest_bragg_peak_of_the_cations": 0.441, "barriers_ev": {"electrons": 1.792, "holes": 0.884}, "r2scan_gap_at_one_k_point_ev": 2.399, "largest_force_left_ev_angstrom": 0.152, "structure_from_learned_potential": {"lattice_angstrom": [[9.567, 5.524, 0.0], [-9.567, 5.524, 0.0], [0.0, 0.0, 45.474]], "sites_fractional": [["Ga", 0.003, 0.4987, 0.6117], ["Ga", 0.1685, 0.8354, 0.6171], ["Ga", 0.0004, 0.9995, 0.6184], ["Ga", 0.163, 0.3275, 0.6193], ["Ga", 0.3332, 0.6639, 0.6173], ["Ga", 0.3439, 0.1722, 0.6183], ["Ga", 0.4994, 0.4997, 0.6165], ["Ga", 0.6742, 0.8345, 0.6177], ["Ga", 0.4995, 0.9925, 0.6162], ["Ga", 0.6705, 0.336, 0.6153], ["Ga", 0.8352, 0.6636, 0.6145], ["Ga", 0.8337, 0.1683, 0.6176], ["N", 0.1708, 0.6699, 0.6024], ["N", 0.3366, 0.0018, 0.6031], ["N", 0.1709, 0.165, 0.6046], ["N", 0.3291, 0.4952, 0.6035], ["N", 0.503, 0.8274, 0.6029], ["N", 0.5053, 0.3367, 0.6026], ["N", 0.6688, 0.6654, 0.6026], ["N", 0.8366, 0.0025, 0.6033], ["N", 0.6644, 0.1656, 0.6033], ["N", 0.8345, 0.4983, 0.6007], ["N", 0.0007, 0.8335, 0.6031], ["N", 0.0007, 0.3298, 0.6019], ["Ga", 0.1685, 0.6683, 0.5594], ["Ga", 0.3339, 0.0008, 0.5602], ["Ga", 0.1674, 0.1666, 0.561], ["Ga", 0.332, 0.4989, 0.5604], ["Ga", 0.5006, 0.8322, 0.56], ["Ga", 0.5003, 0.3335, 0.5597], ["Ga", 0.6665, 0.6667, 0.5598], ["Ga", 0.8339, 0.0003, 0.5603], ["Ga", 0.6665, 0.1664, 0.56], ["Ga", 0.8327, 0.4997, 0.5584], ["Ga", 0.0006, 0.8342, 0.56], ["Ga", 0.0002, 0.3314, 0.5594], ["N", 0.0, 0.5, 0.5458], ["N", 0.1667, 0.8333, 0.5458], ["N", 0.0, 0.0, 0.5458], ["N", 0.1667, 0.3333, 0.5458], ["N", 0.3333, 0.6667, 0.5458], ["N", 0.3333, 0.1667, 0.5458], ["N", 0.5, 0.5, 0.5458], ["N", 0.6667, 0.8333, 0.5458], ["N", 0.5, 0.0, 0.5458], ["N", 0.6667, 0.3333, 0.5458], ["N", 0.8333, 0.6667, 0.5458], ["N", 0.8333, 0.1667, 0.5458], ["Ga", 0.0, 0.5, 0.5028], ["Ga", 0.1667, 0.8333, 0.5028], ["Ga", 0.0, 0.0, 0.5028], ["Ga", 0.1667, 0.3333, 0.5028], ["Ga", 0.3333, 0.6667, 0.5028], ["Ga", 0.3333, 0.1667, 0.5028], ["Ga", 0.5, 0.5, 0.5028], ["Ga", 0.6667, 0.8333, 0.5028], ["Ga", 0.5, 0.0, 0.5028], ["Ga", 0.6667, 0.3333, 0.5028], ["Ga", 0.8333, 0.6667, 0.5028], ["Ga", 0.8333, 0.1667, 0.5028], ["N", 0.1667, 0.6667, 0.4887], ["N", 0.3333, 1.0, 0.4887], ["N", 0.1667, 0.1667, 0.4887], ["N", 0.3333, 0.5, 0.4887], ["N", 0.5, 0.8333, 0.4887], ["N", 0.5, 0.3333, 0.4887], ["N", 0.6667, 0.6667, 0.4887], ["N", 0.8333, 1.0, 0.4887], ["N", 0.6667, 0.1667, 0.4887], ["N", 0.8333, 0.5, 0.4887], ["N", 0.0, 0.8333, 0.4887], ["N", 1.0, 0.3333, 0.4887], ["Ga", 0.1667, 0.6667, 0.4457], ["Ga", 0.3333, 1.0, 0.4457], ["Ga", 0.1667, 0.1667, 0.4457], ["Ga", 0.3333, 0.5, 0.4457], ["Ga", 0.5, 0.8333, 0.4457], ["Ga", 0.5, 0.3333, 0.4457], ["Ga", 0.6667, 0.6667, 0.4457], ["Ga", 0.8333, 1.0, 0.4457], ["Ga", 0.6667, 0.1667, 0.4457], ["Ga", 0.8333, 0.5, 0.4457], ["Ga", 0.0, 0.8333, 0.4457], ["Ga", 1.0, 0.3333, 0.4457], ["N", 0.0, 0.5, 0.4316], ["N", 0.1667, 0.8333, 0.4316], ["N", 0.0, 0.0, 0.4316], ["N", 0.1667, 0.3333, 0.4316], ["N", 0.3333, 0.6667, 0.4316], ["N", 0.3333, 0.1667, 0.4316], ["N", 0.5, 0.5, 0.4316], ["N", 0.6667, 0.8333, 0.4316], ["N", 0.5, 0.0, 0.4316], ["N", 0.6667, 0.3333, 0.4316], ["N", 0.8333, 0.6667, 0.4316], ["N", 0.8333, 0.1667, 0.4316], ["Ga", 0.0, 0.5, 0.3886], ["Ga", 0.1667, 0.8333, 0.3886], ["Ga", 0.0, 0.0, 0.3886], ["Ga", 0.1667, 0.3333, 0.3886], ["Ga", 0.3333, 0.6667, 0.3886], ["Ga", 0.3333, 0.1667, 0.3886], ["Ga", 0.5, 0.5, 0.3886], ["Ga", 0.6667, 0.8333, 0.3886], ["Ga", 0.5, 0.0, 0.3886], ["Ga", 0.6667, 0.3333, 0.3886], ["Ga", 0.8333, 0.6667, 0.3886], ["Ga", 0.8333, 0.1667, 0.3886], ["N", 0.1667, 0.6667, 0.3745], ["N", 0.3333, 1.0, 0.3745], ["N", 0.1667, 0.1667, 0.3745], ["N", 0.3333, 0.5, 0.3745], ["N", 0.5, 0.8333, 0.3745], ["N", 0.5, 0.3333, 0.3745], ["N", 0.6667, 0.6667, 0.3745], ["N", 0.8333, 1.0, 0.3745], ["N", 0.6667, 0.1667, 0.3745], ["N", 0.8333, 0.5, 0.3745], ["N", 0.0, 0.8333, 0.3745], ["N", 1.0, 0.3333, 0.3745], ["H", 0.3333, 1.0, 0.352], ["H", 0.1667, 0.1667, 0.352], ["H", 0.3333, 0.5, 0.352], ["H", 0.5, 0.8333, 0.352], ["H", 0.6667, 0.6667, 0.352], ["H", 0.6667, 0.1667, 0.352], ["H", 0.8333, 0.5, 0.352], ["H", 0.0, 0.8333, 0.352], ["H", 1.0, 0.3333, 0.352], ["Ga", 0.9976, 0.5044, 0.9999], ["Ga", 0.1573, 0.832, 0.9996], ["Ga", 0.9923, 0.0013, 0.9987], ["Ga", 0.1679, 0.331, 0.9985], ["Ga", 0.3238, 0.6663, 0.9995], ["Ga", 0.3369, 0.1679, 0.9994], ["Ga", 0.4974, 0.5, 0.9989], ["Ga", 0.668, 0.8374, 1.0], ["Ga", 0.4953, 0.9986, 1.0], ["Ga", 0.6646, 0.3288, 0.9988], ["Ga", 0.8281, 0.6659, 0.0096], ["Ga", 0.8358, 0.1732, 0.0001], ["N", 0.1611, 0.6693, 0.0148], ["N", 0.327, 0.9968, 0.014], ["N", 0.1637, 0.1621, 0.013], ["N", 0.3313, 0.5008, 0.0132], ["N", 0.4979, 0.8306, 0.0134], ["N", 0.5013, 0.3363, 0.0141], ["N", 0.6621, 0.6683, 0.0148], ["N", 0.8308, 0.0028, 0.0143], ["N", 0.6642, 0.1646, 0.0145], ["N", 0.8289, 0.4985, 0.0148], ["N", 0.9936, 0.8366, 0.0147], ["N", 0.0042, 0.3399, 0.0138], ["Ga", 0.1663, 0.667, 0.0572], ["Ga", 0.333, 0.0, 0.0567], ["Ga", 0.1667, 0.1665, 0.0563], ["Ga", 0.3326, 0.4999, 0.0563], ["Ga", 0.4994, 0.833, 0.0566], ["Ga", 0.5005, 0.3338, 0.0566], ["Ga", 0.6633, 0.6667, 0.0582], ["Ga", 0.8333, 0.0006, 0.057], ["Ga", 0.6664, 0.1661, 0.0569], ["Ga", 0.8329, 0.497, 0.0581], ["Ga", 0.0021, 0.8364, 0.0581], ["Ga", 0.0013, 0.3342, 0.0566], ["N", 0.0, 0.5, 0.0712], ["N", 0.1667, 0.8333, 0.0712], ["N", 0.0, 0.0, 0.0712], ["N", 0.1667, 0.3333, 0.0712], ["N", 0.3333, 0.6667, 0.0712], ["N", 0.3333, 0.1667, 0.0712], ["N", 0.5, 0.5, 0.0712], ["N", 0.6667, 0.8333, 0.0712], ["N", 0.5, 0.0, 0.0712], ["N", 0.6667, 0.3333, 0.0712], ["N", 0.8333, 0.6667, 0.0712], ["N", 0.8333, 0.1667, 0.0712], ["Ga", 0.0, 0.5, 0.1142], ["Ga", 0.1667, 0.8333, 0.1142], ["Ga", 0.0, 0.0, 0.1142], ["Ga", 0.1667, 0.3333, 0.1142], ["Ga", 0.3333, 0.6667, 0.1142], ["Ga", 0.3333, 0.1667, 0.1142], ["Ga", 0.5, 0.5, 0.1142], ["Ga", 0.6667, 0.8333, 0.1142], ["Ga", 0.5, 0.0, 0.1142], ["Ga", 0.6667, 0.3333, 0.1142], ["Ga", 0.8333, 0.6667, 0.1142], ["Ga", 0.8333, 0.1667, 0.1142], ["N", 0.1667, 0.6667, 0.1283], ["N", 0.3333, 1.0, 0.1283], ["N", 0.1667, 0.1667, 0.1283], ["N", 0.3333, 0.5, 0.1283], ["N", 0.5, 0.8333, 0.1283], ["N", 0.5, 0.3333, 0.1283], ["N", 0.6667, 0.6667, 0.1283], ["N", 0.8333, 1.0, 0.1283], ["N", 0.6667, 0.1667, 0.1283], ["N", 0.8333, 0.5, 0.1283], ["N", 0.0, 0.8333, 0.1283], ["N", 1.0, 0.3333, 0.1283], ["Ga", 0.1667, 0.6667, 0.1713], ["Ga", 0.3333, 1.0, 0.1713], ["Ga", 0.1667, 0.1667, 0.1713], ["Ga", 0.3333, 0.5, 0.1713], ["Ga", 0.5, 0.8333, 0.1713], ["Ga", 0.5, 0.3333, 0.1713], ["Ga", 0.6667, 0.6667, 0.1713], ["Ga", 0.8333, 1.0, 0.1713], ["Ga", 0.6667, 0.1667, 0.1713], ["Ga", 0.8333, 0.5, 0.1713], ["Ga", 0.0, 0.8333, 0.1713], ["Ga", 1.0, 0.3333, 0.1713], ["N", 0.0, 0.5, 0.1854], ["N", 0.1667, 0.8333, 0.1854], ["N", 0.0, 0.0, 0.1854], ["N", 0.1667, 0.3333, 0.1854], ["N", 0.3333, 0.6667, 0.1854], ["N", 0.3333, 0.1667, 0.1854], ["N", 0.5, 0.5, 0.1854], ["N", 0.6667, 0.8333, 0.1854], ["N", 0.5, 0.0, 0.1854], ["N", 0.6667, 0.3333, 0.1854], ["N", 0.8333, 0.6667, 0.1854], ["N", 0.8333, 0.1667, 0.1854], ["Ga", 0.0, 0.5, 0.2285], ["Ga", 0.1667, 0.8333, 0.2285], ["Ga", 0.0, 0.0, 0.2285], ["Ga", 0.1667, 0.3333, 0.2285], ["Ga", 0.3333, 0.6667, 0.2285], ["Ga", 0.3333, 0.1667, 0.2285], ["Ga", 0.5, 0.5, 0.2285], ["Ga", 0.6667, 0.8333, 0.2285], ["Ga", 0.5, 0.0, 0.2285], ["Ga", 0.6667, 0.3333, 0.2285], ["Ga", 0.8333, 0.6667, 0.2285], ["Ga", 0.8333, 0.1667, 0.2285], ["N", 0.1667, 0.6667, 0.2425], ["N", 0.3333, 1.0, 0.2425], ["N", 0.1667, 0.1667, 0.2425], ["N", 0.3333, 0.5, 0.2425], ["N", 0.5, 0.8333, 0.2425], ["N", 0.5, 0.3333, 0.2425], ["N", 0.6667, 0.6667, 0.2425], ["N", 0.8333, 1.0, 0.2425], ["N", 0.6667, 0.1667, 0.2425], ["N", 0.8333, 0.5, 0.2425], ["N", 0.0, 0.8333, 0.2425], ["N", 1.0, 0.3333, 0.2425], ["H", 0.3333, 1.0, 0.265], ["H", 0.1667, 0.1667, 0.265], ["H", 0.3333, 0.5, 0.265], ["H", 0.5, 0.8333, 0.265], ["H", 0.6667, 0.6667, 0.265], ["H", 0.6667, 0.1667, 0.265], ["H", 0.8333, 0.5, 0.265], ["H", 0.0, 0.8333, 0.265], ["H", 1.0, 0.3333, 0.265], ["Ho", 0.1838, 0.1417, 0.9323], ["Ho", 0.3165, 0.4409, 0.8729], ["O", 0.8152, 0.1725, 0.6572], ["O", 0.6248, 0.2847, 0.7193], ["Ho", 0.5343, 0.358, 0.9332], ["O", 0.8508, 0.6365, 0.6555], ["O", 0.7142, 0.0772, 0.8525], ["O", 0.7023, 0.1545, 0.7713], ["Ho", 0.475, 0.6799, 0.9359], ["Ho", 0.1974, 0.0398, 0.6827], ["Ho", 0.7082, 0.6679, 0.878], ["O", 0.4599, 0.1853, 0.7961], ["Si", 0.3376, 0.6453, 0.7334], ["Ho", 0.124, 0.5838, 0.8628], ["Ho", 0.4204, 0.1491, 0.7478], ["O", 0.4311, 0.9807, 0.848], ["O", 0.1149, 0.3117, 0.8487], ["O", 0.8734, 0.0083, 0.7789], ["Ho", 0.519, 0.6773, 0.6818], ["O", 0.5085, 0.612, 0.8941], ["O", 0.4239, 0.3407, 0.734], ["O", 0.6898, 0.8319, 0.9584], ["O", 0.1878, 0.4911, 0.9003], ["O", 0.2405, 0.9928, 0.9043], ["Ho", 0.8259, 0.3204, 0.7397], ["O", 0.3384, 0.6443, 0.8468], ["O", 0.7708, 0.988, 0.9121], ["O", 0.3566, 0.293, 0.8997], ["O", 0.988, 0.4986, 0.6522], ["O", 0.1201, 0.7047, 0.8205], ["O", 0.6759, 0.3204, 0.9592], ["O", 0.5965, 0.2936, 0.842], ["Ho", 0.0565, 0.71, 0.7455], ["O", 0.0391, 0.8421, 0.713], ["O", 0.1795, 0.1802, 0.7746], ["O", 0.7049, 0.3684, 0.659], ["O", 0.0278, 0.3287, 0.7204], ["O", 0.9541, 0.0054, 0.841], ["O", 0.8744, 0.2839, 0.9033], ["Ho", 0.2226, 0.3313, 0.7415], ["O", 0.3287, 0.5248, 0.7106], ["Ho", 0.8966, 0.5779, 0.8119], ["Ho", 0.9195, 0.1451, 0.8726], ["Ho", 0.5265, 0.8606, 0.8658], ["O", 0.6331, 0.4685, 0.7982], ["O", 0.0722, 0.7025, 0.8966], ["O", 0.4783, 0.7882, 0.723], ["Ho", 0.4479, 0.6854, 0.8043], ["O", 0.5694, 0.2007, 0.9036], ["O", 0.3607, 0.1824, 0.9597], ["Si", 0.8267, 0.9149, 0.9353], ["Ho", 0.1503, 0.1739, 0.8211], ["O", 0.8942, 0.7479, 0.774], ["O", 0.6573, 0.6104, 0.708], ["Ho", 0.6177, 0.1102, 0.8151], ["O", 0.4997, 0.9641, 0.6563], ["O", 0.9142, 0.4487, 0.8448], ["O", 0.4802, 0.8908, 0.7959], ["Ho", 0.6299, 0.1478, 0.6819], ["Si", 0.517, 0.3303, 0.8157], ["Ho", 0.7553, 0.3508, 0.878], ["Ho", 0.0222, 0.9806, 0.7514], ["O", 0.3908, 0.3446, 0.8308], ["O", 0.6269, 0.7335, 0.7746], ["O", 0.3815, 0.1998, 0.6586], ["O", 0.3028, 0.6713, 0.9595], ["O", 0.3797, 0.0326, 0.7065], ["O", 0.1244, 0.311, 0.6591], ["Ho", 0.0418, 0.3843, 0.9368], ["O", 0.2099, 0.6685, 0.7212], ["O", 0.7363, 0.5109, 0.9031], ["O", 0.8575, 0.1909, 0.9608], ["O", 0.9975, 0.9917, 0.6595], ["O", 0.2118, 0.0278, 0.8401], ["Ho", 0.3938, 0.1354, 0.8729], ["O", 0.3227, 0.6582, 0.6589], ["O", 0.847, 0.797, 0.9158], ["O", 0.8399, 0.9315, 0.7196], ["Ho", 0.2969, 0.8626, 0.9326], ["O", 0.212, 0.9274, 0.7646], ["Ho", 0.5269, 0.3823, 0.6903], ["O", 0.9826, 0.5176, 0.9598], ["Ho", 0.0504, 0.9061, 0.8733], ["O", 0.5189, 0.5221, 0.9589], ["O", 0.1132, 0.8176, 0.9602], ["O", 0.1306, 0.1402, 0.7147], ["Ho", 0.8532, 0.7948, 0.6866], ["O", 0.1697, 0.3117, 0.9582], ["Ho", 0.326, 0.8389, 0.6849], ["Ho", 0.6751, 0.1217, 0.9338], ["O", 0.7456, 0.1112, 0.7141], ["O", 0.9662, 0.9909, 0.9569], ["Ho", 0.9356, 0.6523, 0.9327], ["O", 0.9064, 0.5098, 0.7665], ["O", 0.1803, 0.8548, 0.6572], ["O", 0.8686, 0.7186, 0.8441], ["O", 0.9021, 0.5122, 0.7029], ["Ho", 0.1295, 0.4763, 0.6839], ["Ho", 0.2793, 0.9093, 0.8103], ["Ho", 0.936, 0.1308, 0.6905], ["O", 0.0425, 0.0748, 0.8963], ["Ho", 0.6913, 0.9581, 0.7515], ["O", 0.3099, 0.5724, 0.7651], ["Ho", 0.8105, 0.8426, 0.8113], ["Ho", 0.6808, 0.5909, 0.7563], ["O", 0.4869, 0.9886, 0.9601], ["Si", 0.861, 0.5046, 0.6688], ["O", 0.6264, 0.7567, 0.8397], ["O", 0.458, 0.8435, 0.9092], ["O", 0.4953, 0.504, 0.6565], ["O", 0.6979, 0.8222, 0.6576]]}, "structure_after_r2scan": {"lattice_angstrom": [[9.567, 5.524, 0.0], [-9.567, 5.524, 0.0], [0.0, 0.0, 45.474]], "sites_fractional": [["Ga", 0.0033, 0.4997, 0.6121], ["Ga", 0.1695, 0.8367, 0.6182], ["Ga", 0.0013, 0.0004, 0.6194], ["Ga", 0.1638, 0.3291, 0.62], ["Ga", 0.3331, 0.665, 0.6178], ["Ga", 0.343, 0.1722, 0.6195], ["Ga", 0.4995, 0.5, 0.6167], ["Ga", 0.6737, 0.8345, 0.6181], ["Ga", 0.4994, 0.9936, 0.6167], ["Ga", 0.671, 0.3374, 0.6154], ["Ga", 0.8356, 0.6647, 0.6149], ["Ga", 0.8355, 0.1692, 0.6176], ["N", 0.1708, 0.6711, 0.6028], ["N", 0.3368, 0.0029, 0.6035], ["N", 0.1711, 0.166, 0.6051], ["N", 0.3297, 0.4968, 0.6037], ["N", 0.5031, 0.8287, 0.6033], ["N", 0.5046, 0.336, 0.603], ["N", 0.6692, 0.6658, 0.6028], ["N", 0.8372, 0.0026, 0.6037], ["N", 0.6655, 0.1667, 0.6037], ["N", 0.835, 0.4996, 0.6009], ["N", 0.0017, 0.8346, 0.6036], ["N", 0.0017, 0.3314, 0.602], ["Ga", 0.1686, 0.6688, 0.5598], ["Ga", 0.3338, 0.001, 0.5606], ["Ga", 0.1674, 0.1668, 0.5614], ["Ga", 0.3318, 0.4991, 0.5606], ["Ga", 0.5006, 0.8323, 0.5603], ["Ga", 0.4999, 0.3332, 0.56], ["Ga", 0.6666, 0.6667, 0.56], ["Ga", 0.8342, 0.0002, 0.5606], ["Ga", 0.6665, 0.1664, 0.5602], ["Ga", 0.8329, 0.4999, 0.5586], ["Ga", 0.0009, 0.8345, 0.5604], ["Ga", 0.0006, 0.3318, 0.5596], ["N", 0.0, 0.5, 0.5458], ["N", 0.1667, 0.8333, 0.5458], ["N", 0.0, 0.0, 0.5458], ["N", 0.1667, 0.3333, 0.5458], ["N", 0.3333, 0.6667, 0.5458], ["N", 0.3333, 0.1667, 0.5458], ["N", 0.5, 0.5, 0.5458], ["N", 0.6667, 0.8333, 0.5458], ["N", 0.5, 0.0, 0.5458], ["N", 0.6667, 0.3333, 0.5458], ["N", 0.8333, 0.6667, 0.5458], ["N", 0.8333, 0.1667, 0.5458], ["Ga", 0.0, 0.5, 0.5028], ["Ga", 0.1667, 0.8333, 0.5028], ["Ga", 0.0, 0.0, 0.5028], ["Ga", 0.1667, 0.3333, 0.5028], ["Ga", 0.3333, 0.6667, 0.5028], ["Ga", 0.3333, 0.1667, 0.5028], ["Ga", 0.5, 0.5, 0.5028], ["Ga", 0.6667, 0.8333, 0.5028], ["Ga", 0.5, 0.0, 0.5028], ["Ga", 0.6667, 0.3333, 0.5028], ["Ga", 0.8333, 0.6667, 0.5028], ["Ga", 0.8333, 0.1667, 0.5028], ["N", 0.1667, 0.6667, 0.4887], ["N", 0.3333, 1.0, 0.4887], ["N", 0.1667, 0.1667, 0.4887], ["N", 0.3333, 0.5, 0.4887], ["N", 0.5, 0.8333, 0.4887], ["N", 0.5, 0.3333, 0.4887], ["N", 0.6667, 0.6667, 0.4887], ["N", 0.8333, 1.0, 0.4887], ["N", 0.6667, 0.1667, 0.4887], ["N", 0.8333, 0.5, 0.4887], ["N", 0.0, 0.8333, 0.4887], ["N", 1.0, 0.3333, 0.4887], ["Ga", 0.1667, 0.6667, 0.4457], ["Ga", 0.3333, 1.0, 0.4457], ["Ga", 0.1667, 0.1667, 0.4457], ["Ga", 0.3333, 0.5, 0.4457], ["Ga", 0.5, 0.8333, 0.4457], ["Ga", 0.5, 0.3333, 0.4457], ["Ga", 0.6667, 0.6667, 0.4457], ["Ga", 0.8333, 1.0, 0.4457], ["Ga", 0.6667, 0.1667, 0.4457], ["Ga", 0.8333, 0.5, 0.4457], ["Ga", 0.0, 0.8333, 0.4457], ["Ga", 1.0, 0.3333, 0.4457], ["N", 0.0, 0.5, 0.4316], ["N", 0.1667, 0.8333, 0.4316], ["N", 0.0, 0.0, 0.4316], ["N", 0.1667, 0.3333, 0.4316], ["N", 0.3333, 0.6667, 0.4316], ["N", 0.3333, 0.1667, 0.4316], ["N", 0.5, 0.5, 0.4316], ["N", 0.6667, 0.8333, 0.4316], ["N", 0.5, 0.0, 0.4316], ["N", 0.6667, 0.3333, 0.4316], ["N", 0.8333, 0.6667, 0.4316], ["N", 0.8333, 0.1667, 0.4316], ["Ga", 0.0, 0.5, 0.3886], ["Ga", 0.1667, 0.8333, 0.3886], ["Ga", 0.0, 0.0, 0.3886], ["Ga", 0.1667, 0.3333, 0.3886], ["Ga", 0.3333, 0.6667, 0.3886], ["Ga", 0.3333, 0.1667, 0.3886], ["Ga", 0.5, 0.5, 0.3886], ["Ga", 0.6667, 0.8333, 0.3886], ["Ga", 0.5, 0.0, 0.3886], ["Ga", 0.6667, 0.3333, 0.3886], ["Ga", 0.8333, 0.6667, 0.3886], ["Ga", 0.8333, 0.1667, 0.3886], ["N", 0.1667, 0.6667, 0.3745], ["N", 0.3333, 1.0, 0.3745], ["N", 0.1667, 0.1667, 0.3745], ["N", 0.3333, 0.5, 0.3745], ["N", 0.5, 0.8333, 0.3745], ["N", 0.5, 0.3333, 0.3745], ["N", 0.6667, 0.6667, 0.3745], ["N", 0.8333, 1.0, 0.3745], ["N", 0.6667, 0.1667, 0.3745], ["N", 0.8333, 0.5, 0.3745], ["N", 0.0, 0.8333, 0.3745], ["N", 1.0, 0.3333, 0.3745], ["H", 0.3333, 1.0, 0.352], ["H", 0.1667, 0.1667, 0.352], ["H", 0.3333, 0.5, 0.352], ["H", 0.5, 0.8333, 0.352], ["H", 0.6667, 0.6667, 0.352], ["H", 0.6667, 0.1667, 0.352], ["H", 0.8333, 0.5, 0.352], ["H", 0.0, 0.8333, 0.352], ["H", 1.0, 0.3333, 0.352], ["Ga", 0.0022, 0.501, 0.9994], ["Ga", 0.1553, 0.8277, 0.9994], ["Ga", 0.9921, 0.9995, 0.9986], ["Ga", 0.1661, 0.3259, 0.9973], ["Ga", 0.3269, 0.6667, 0.9997], ["Ga", 0.337, 0.1658, 0.9989], ["Ga", 0.4955, 0.4967, 0.9982], ["Ga", 0.6674, 0.8356, 0.0004], ["Ga", 0.497, 0.0007, 0.9994], ["Ga", 0.6714, 0.3417, 0.9983], ["Ga", 0.8295, 0.6645, 0.009], ["Ga", 0.8304, 0.1693, 0.9987], ["N", 0.1633, 0.6673, 0.0148], ["N", 0.3266, 0.9945, 0.0135], ["N", 0.1644, 0.1601, 0.0128], ["N", 0.3292, 0.4976, 0.0127], ["N", 0.4999, 0.8327, 0.0136], ["N", 0.501, 0.335, 0.0138], ["N", 0.6618, 0.6654, 0.0141], ["N", 0.8306, 0.0021, 0.014], ["N", 0.6641, 0.1707, 0.0133], ["N", 0.8378, 0.502, 0.0156], ["N", 0.9942, 0.8363, 0.0147], ["N", 0.0018, 0.3331, 0.013], ["Ga", 0.1663, 0.6667, 0.057], ["Ga", 0.3327, 0.9996, 0.0564], ["Ga", 0.1668, 0.1662, 0.0561], ["Ga", 0.332, 0.4991, 0.056], ["Ga", 0.4995, 0.8335, 0.0566], ["Ga", 0.5002, 0.3334, 0.0564], ["Ga", 0.6634, 0.6662, 0.0578], ["Ga", 0.8335, 0.001, 0.0568], ["Ga", 0.6663, 0.1672, 0.0562], ["Ga", 0.834, 0.4977, 0.0582], ["Ga", 0.002, 0.8363, 0.0579], ["Ga", 0.0009, 0.3332, 0.0561], ["N", 0.0, 0.5, 0.0712], ["N", 0.1667, 0.8333, 0.0712], ["N", 0.0, 0.0, 0.0712], ["N", 0.1667, 0.3333, 0.0712], ["N", 0.3333, 0.6667, 0.0712], ["N", 0.3333, 0.1667, 0.0712], ["N", 0.5, 0.5, 0.0712], ["N", 0.6667, 0.8333, 0.0712], ["N", 0.5, 0.0, 0.0712], ["N", 0.6667, 0.3333, 0.0712], ["N", 0.8333, 0.6667, 0.0712], ["N", 0.8333, 0.1667, 0.0712], ["Ga", 0.0, 0.5, 0.1142], ["Ga", 0.1667, 0.8333, 0.1142], ["Ga", 0.0, 0.0, 0.1142], ["Ga", 0.1667, 0.3333, 0.1142], ["Ga", 0.3333, 0.6667, 0.1142], ["Ga", 0.3333, 0.1667, 0.1142], ["Ga", 0.5, 0.5, 0.1142], ["Ga", 0.6667, 0.8333, 0.1142], ["Ga", 0.5, 0.0, 0.1142], ["Ga", 0.6667, 0.3333, 0.1142], ["Ga", 0.8333, 0.6667, 0.1142], ["Ga", 0.8333, 0.1667, 0.1142], ["N", 0.1667, 0.6667, 0.1283], ["N", 0.3333, 1.0, 0.1283], ["N", 0.1667, 0.1667, 0.1283], ["N", 0.3333, 0.5, 0.1283], ["N", 0.5, 0.8333, 0.1283], ["N", 0.5, 0.3333, 0.1283], ["N", 0.6667, 0.6667, 0.1283], ["N", 0.8333, 1.0, 0.1283], ["N", 0.6667, 0.1667, 0.1283], ["N", 0.8333, 0.5, 0.1283], ["N", 0.0, 0.8333, 0.1283], ["N", 1.0, 0.3333, 0.1283], ["Ga", 0.1667, 0.6667, 0.1713], ["Ga", 0.3333, 1.0, 0.1713], ["Ga", 0.1667, 0.1667, 0.1713], ["Ga", 0.3333, 0.5, 0.1713], ["Ga", 0.5, 0.8333, 0.1713], ["Ga", 0.5, 0.3333, 0.1713], ["Ga", 0.6667, 0.6667, 0.1713], ["Ga", 0.8333, 1.0, 0.1713], ["Ga", 0.6667, 0.1667, 0.1713], ["Ga", 0.8333, 0.5, 0.1713], ["Ga", 0.0, 0.8333, 0.1713], ["Ga", 1.0, 0.3333, 0.1713], ["N", 0.0, 0.5, 0.1854], ["N", 0.1667, 0.8333, 0.1854], ["N", 0.0, 0.0, 0.1854], ["N", 0.1667, 0.3333, 0.1854], ["N", 0.3333, 0.6667, 0.1854], ["N", 0.3333, 0.1667, 0.1854], ["N", 0.5, 0.5, 0.1854], ["N", 0.6667, 0.8333, 0.1854], ["N", 0.5, 0.0, 0.1854], ["N", 0.6667, 0.3333, 0.1854], ["N", 0.8333, 0.6667, 0.1854], ["N", 0.8333, 0.1667, 0.1854], ["Ga", 0.0, 0.5, 0.2285], ["Ga", 0.1667, 0.8333, 0.2285], ["Ga", 0.0, 0.0, 0.2285], ["Ga", 0.1667, 0.3333, 0.2285], ["Ga", 0.3333, 0.6667, 0.2285], ["Ga", 0.3333, 0.1667, 0.2285], ["Ga", 0.5, 0.5, 0.2285], ["Ga", 0.6667, 0.8333, 0.2285], ["Ga", 0.5, 0.0, 0.2285], ["Ga", 0.6667, 0.3333, 0.2285], ["Ga", 0.8333, 0.6667, 0.2285], ["Ga", 0.8333, 0.1667, 0.2285], ["N", 0.1667, 0.6667, 0.2425], ["N", 0.3333, 1.0, 0.2425], ["N", 0.1667, 0.1667, 0.2425], ["N", 0.3333, 0.5, 0.2425], ["N", 0.5, 0.8333, 0.2425], ["N", 0.5, 0.3333, 0.2425], ["N", 0.6667, 0.6667, 0.2425], ["N", 0.8333, 1.0, 0.2425], ["N", 0.6667, 0.1667, 0.2425], ["N", 0.8333, 0.5, 0.2425], ["N", 0.0, 0.8333, 0.2425], ["N", 1.0, 0.3333, 0.2425], ["H", 0.3333, 1.0, 0.265], ["H", 0.1667, 0.1667, 0.265], ["H", 0.3333, 0.5, 0.265], ["H", 0.5, 0.8333, 0.265], ["H", 0.6667, 0.6667, 0.265], ["H", 0.6667, 0.1667, 0.265], ["H", 0.8333, 0.5, 0.265], ["H", 0.0, 0.8333, 0.265], ["H", 1.0, 0.3333, 0.265], ["Ho", 0.1795, 0.1201, 0.9302], ["Ho", 0.31, 0.4283, 0.8733], ["O", 0.8211, 0.174, 0.6574], ["O", 0.6388, 0.294, 0.7175], ["Ho", 0.5306, 0.3517, 0.9327], ["O", 0.8511, 0.6385, 0.6561], ["O", 0.71, 0.0348, 0.8491], ["O", 0.6616, 0.1466, 0.7676], ["Ho", 0.4767, 0.6729, 0.9357], ["Ho", 0.1952, 0.0346, 0.6855], ["Ho", 0.7048, 0.657, 0.8793], ["O", 0.4388, 0.1624, 0.7973], ["Si", 0.3312, 0.6394, 0.7332], ["Ho", 0.1132, 0.5706, 0.8639], ["Ho", 0.4717, 0.1613, 0.7485], ["O", 0.4349, 0.9673, 0.848], ["O", 0.1116, 0.2838, 0.8509], ["O", 0.8464, 0.9902, 0.7783], ["Ho", 0.5141, 0.6696, 0.6818], ["O", 0.5022, 0.6096, 0.8929], ["O", 0.4344, 0.341, 0.7365], ["O", 0.6824, 0.83, 0.9587], ["O", 0.1784, 0.4746, 0.9004], ["O", 0.2416, 0.9737, 0.9042], ["Ho", 0.8321, 0.3208, 0.7399], ["O", 0.3254, 0.6288, 0.8465], ["O", 0.7684, 0.9551, 0.9097], ["O", 0.3476, 0.2755, 0.8992], ["O", 0.987, 0.4982, 0.6527], ["O", 0.1077, 0.7128, 0.8282], ["O", 0.7079, 0.4081, 0.9606], ["O", 0.5941, 0.2695, 0.8415], ["Ho", 0.0425, 0.7014, 0.7447], ["O", 0.0335, 0.8436, 0.7131], ["O", 0.1504, 0.176, 0.7759], ["O", 0.7049, 0.3694, 0.6591], ["O", 0.0277, 0.3273, 0.7203], ["O", 0.9613, 0.9858, 0.8378], ["O", 0.8617, 0.2493, 0.9002], ["Ho", 0.2239, 0.3241, 0.742], ["O", 0.3247, 0.5189, 0.7106], ["Ho", 0.8943, 0.5718, 0.8123], ["Ho", 0.9147, 0.1103, 0.8707], ["Ho", 0.5152, 0.833, 0.8651], ["O", 0.6286, 0.4414, 0.7966], ["O", 0.0495, 0.6765, 0.8968], ["O", 0.4732, 0.7819, 0.7224], ["Ho", 0.4376, 0.6731, 0.8038], ["O", 0.5713, 0.1895, 0.9052], ["O", 0.3602, 0.1779, 0.959], ["Si", 0.8221, 0.8917, 0.9359], ["Ho", 0.1598, 0.1619, 0.8221], ["O", 0.8707, 0.726, 0.773], ["O", 0.6518, 0.6055, 0.7076], ["Ho", 0.6091, 0.0871, 0.8155], ["O", 0.501, 0.9699, 0.6569], ["O", 0.91, 0.4376, 0.8441], ["O", 0.4681, 0.8762, 0.7951], ["Ho", 0.641, 0.1527, 0.681], ["Si", 0.5128, 0.3109, 0.8161], ["Ho", 0.752, 0.3366, 0.8776], ["Ho", 0.0117, 0.9742, 0.7527], ["O", 0.3948, 0.3356, 0.8321], ["O", 0.6092, 0.7166, 0.7735], ["O", 0.3767, 0.1958, 0.66], ["O", 0.3165, 0.6812, 0.9598], ["O", 0.381, 0.0322, 0.7095], ["O", 0.1269, 0.3151, 0.6597], ["Ho", 0.0229, 0.3517, 0.9349], ["O", 0.2061, 0.6667, 0.721], ["O", 0.7211, 0.4906, 0.9003], ["O", 0.8282, 0.1744, 0.959], ["O", 0.9984, 0.9913, 0.6606], ["O", 0.2204, 0.0181, 0.8415], ["Ho", 0.395, 0.1186, 0.8741], ["O", 0.3232, 0.66, 0.6594], ["O", 0.8263, 0.7584, 0.9209], ["O", 0.8344, 0.9301, 0.7195], ["Ho", 0.2971, 0.8525, 0.9345], ["O", 0.1718, 0.8952, 0.7688], ["Ho", 0.5226, 0.3775, 0.6908], ["O", 0.9985, 0.5025, 0.959], ["Ho", 0.0532, 0.8762, 0.8702], ["O", 0.4989, 0.509, 0.958], ["O", 0.1058, 0.8007, 0.9601], ["O", 0.126, 0.1364, 0.7161], ["Ho", 0.8477, 0.794, 0.6874], ["O", 0.1516, 0.2861, 0.9573], ["Ho", 0.3323, 0.8428, 0.686], ["Ho", 0.6597, 0.0712, 0.9276], ["O", 0.748, 0.1123, 0.7142], ["O", 0.9615, 0.9793, 0.9568], ["Ho", 0.917, 0.6178, 0.9348], ["O", 0.9196, 0.5022, 0.7682], ["O", 0.1856, 0.8572, 0.6584], ["O", 0.8515, 0.7013, 0.8439], ["O", 0.9026, 0.5126, 0.7034], ["Ho", 0.128, 0.4773, 0.6845], ["Ho", 0.2744, 0.899, 0.8104], ["Ho", 0.9387, 0.1313, 0.6914], ["O", 0.0293, 0.0307, 0.8954], ["Ho", 0.6798, 0.9466, 0.7496], ["O", 0.3017, 0.5656, 0.7649], ["Ho", 0.7967, 0.8262, 0.8107], ["Ho", 0.6583, 0.5722, 0.7561], ["O", 0.4872, 0.9951, 0.9595], ["Si", 0.8606, 0.506, 0.6693], ["O", 0.6115, 0.733, 0.8379], ["O", 0.4717, 0.8513, 0.9101], ["O", 0.4928, 0.4989, 0.6566], ["O", 0.6928, 0.8181, 0.6579]]}, "definitions": "The barrier for holes is the channel's valence edge less the insulator's, and that for electrons is the insulator's conduction edge less the channel's. By our own rule, the glass's valence edge passes over one filled level for every 20 anions, which in oxides usually puts it 0.2 to 0.7 eV under the highest, and with nitrogen can put it further. Its conduction edge passes over up to as many empty levels that are spread over fewer than ten atoms.", "run_times": ["r²SCAN and HSE06 on the channel's crystal in our DFT code (4 atoms): 11 s on 16 vCPUs (Intel Xeon).", "melt, quench and vibrations of the glass with PET-MAD, 6 runs (102 atoms): 1,659 to 2,259 s each on 4 vCPUs (AMD EPYC).", "r²SCAN relaxation of the glass in our DFT code, 6 runs (102 atoms): 188 to 782 s each on 16 vCPUs (AMD EPYC, Intel Xeon).", "levels of the glass in our DFT code, once with HSE06 and twice with dielectric-dependent PBE0, 6 runs (102 atoms): 270 to 829 s each on 16 vCPUs (AMD EPYC, Intel Xeon).", "melt and quench of the insulator on the channel with PET-MAD, 10 runs (279 atoms): 706 to 2,506 s each on 16 vCPUs (AMD EPYC, Intel Xeon).", "r²SCAN relaxation of the stack in our DFT code, 10 runs (369 atoms): 533 to 1,353 s each on 16 vCPUs (AMD EPYC, Intel Xeon)."]}